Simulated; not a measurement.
{"formula": "LaMoO4", "space_group": "P4/nbm", "property": "magnetic ground state among collinear orders", "method": {"name": "r²SCAN+U (U = 2.7 eV on Mo)", "program": "dft", "known_error": "On oxides and halides with a U in our tests, it told rightly whether a magnet has a net moment or is an antiferromagnet in 158 of 184, missed measured ordered moments by 0.3 μB on average, and gave an order to 10 of 11 that really have none. Its competing phases and elements may have used one too. Put on one zero, their energies agreed within 0.13 meV per atom in nine of ten, but about one magnetic run in fifty ended in another state."}, "notes": ["The moments are spins alone, and a site's is that within a sphere whose radius is about 0.4 of its atom's shortest bond. That holds only a third to three quarters of a 4d or 5d ion's spin.", "The gap in r²SCAN+U may be too narrow, but a U on Mo or W can also open a gap in a crystal that is really a metal.", "A U can give moments to a compound with one d electron that really has none, as it does the metal SrVO₃, and VO₂, whose ions really pair."], "caution": "Some of these results are doubtful; see the notes after them.", "values": {"magnetic_order": "antiferromagnetic", "kind_of_order_is_decided_in_this_method": true, "net_moment_μB_per_formula_unit": 0.0, "site_moments_μB": {"Mo": [0.47, -0.47]}, "list_of_orders": [{"order": "spins opposed in all of the Mo–Mo pairs at 4.01 Å, all at 5.18 Å and none at 5.69 Å", "energy_meV_per_magnetic_atom": -4.8}, {"order": "the ground state's order (spins opposed in all of the Mo–Mo pairs at 4.01 Å, none at 5.18 Å and none at 5.69 Å)", "energy_meV_per_magnetic_atom": -4.7}, {"order": "spins opposed in half of the Mo–Mo pairs at 4.01 Å, all at 5.18 Å and none at 5.69 Å", "energy_meV_per_magnetic_atom": -3.2}, {"order": "spins opposed in half of the Mo–Mo pairs at 4.01 Å, none at 5.18 Å and all at 5.69 Å", "energy_meV_per_magnetic_atom": -2.7}, {"order": "parallel spins", "energy_meV_per_magnetic_atom": 0}]}, "structure": {"origin_choice": 2, "cell": {"a": 5.697, "c": 5.173}, "sites": [["La", "2a", 0.25, 0.25, 0], ["Mo", "2d", 0.75, 0.25, 0.5], ["O", "8m", 0.0773, 0.9227, 0.2626]], "relaxed_in": "r²SCAN+U (U = 2.7 eV on Mo)", "starting_structure": "a calculated one from the Alexandria database"}, "ground_state": {"method": "r²SCAN+U", "program": "dft", "energy_above_hull_meV_per_atom": 38}, "notes_on_the_results": {"notes": ["By their coarse meshes of k-points, the list's energies can be several meV off.", "The crystal's relaxation began in space group Pnc2 with 12 atoms in the primitive cell, and ended within 0.03 Å of the higher symmetry of space group P4/nbm.", "Another structure of this formula, one from Alexandria in space group C2/c, lies 28 meV per atom below the crystal.", "Spins are opposed in all of the Mo–Mo pairs at 4.03 Å and in none at 5.17 Å. The spins form alternating (010) layers, 2.8 Å apart.", "This is the lowest state found from 11 collinear starts. The list's distances and energies, per Mo, are from rougher runs with fewer k-points, on the structure relaxed from parallel spins. With the two compared states relaxed and with the full k-points, this state lies 6.4 meV per Mo below parallel spins. The order that is lowest in the list has no final run to set against this one, so the pattern of the opposed spins is in doubt. The list leaves out further states, from −2.6 up.", "The electrons with a U may settle in several states, and this is the lowest that a search found in this cell."]}}